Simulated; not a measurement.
{"formula": "Mg8PtAu2", "space_group": "C2/m", "property": "plasma frequency and Fermi velocity", "method": {"name": "r²SCAN", "program": "The DFT code and BoltzTraP2 26.3.1", "known_error": "In our tests on 28 metals, its plasma frequencies missed the measured ones by 13% in the median and were mostly too high, most of all in the magnets Fe and FeSn, at 1.7 and 2.6 times the measured."}, "notes": ["BoltzTraP2 interpolated the bands from 6344 irreducible k-points. The sums over the Fermi surface are at 300 K, without spin–orbit coupling. The plasma frequency is Drude's, unscreened. All electrons are taken to have one mean free path λ, which isn't calculated. Correlations that make electrons heavier are left out."], "values": {"plasma_frequency_eV": 6.09, "rms_fermi_velocity_1e5_m_per_s": 9.11, "resistivity_times_mean_free_path_1e-16_ohm_m2": 12.7, "lowest_plasma_frequency_eV": 5.34, "highest_plasma_frequency_eV": 6.48, "resistivity_times_mean_free_path_along_best_axis_1e-16_ohm_m2": 11.6, "resistivity_times_mean_free_path_along_worst_axis_1e-16_ohm_m2": 15.7}, "structure": {"cell": {"a": 15.325, "b": 4.571, "c": 6.531, "beta": 112.76}, "sites": [["Mg", "4i", 0.1026, 0, 0.4351], ["Mg", "4i", 0.163, 0, 0.9348], ["Mg", "4i", 0.3107, 0, 0.7329], ["Mg", "4i", 0.4785, 0, 0.2158], ["Pt", "2a", 0, 0, 0], ["Au", "4i", 0.3208, 0, 0.3216]], "relaxed_in": "r²SCAN", "starting_structure": "a calculated one from the Alexandria database"}, "ground_state": {"method": "r²SCAN", "program": "dft", "energy_above_hull_meV_per_atom": 26, "magnetic_order": "none"}, "notes_on_the_results": {"notes": ["The plasma frequency is 6.48 eV at 10° from c, 6.39 along b and 5.34 at 10° from the normal to the bc plane, with a root mean square of 6.09. On their own k-mesh, these sums have 0.33 states per eV and atom at the Fermi level.", "The resistivity times λ is 11.6 × 10⁻¹⁶ Ω m² along b, 11.7 at 6° from c and 15.7 at 6° from the normal to the bc plane, with a harmonic mean of 12.7."]}, "run_times": {"this_property": ["r²SCAN single point with band energies, 14 runs (11 atoms, 243 k-points): from 8 s (bands at 296 k-points) to 37 s (bands at 1,268 k-points) on 16 vCPUs, summing to 5.2 min.", "BoltzTraP2, band interpolation and Boltzmann transport, 4 runs (11 atoms, 7 bands): from 10 s (102 irreducible k-points) to 32 s (2,071 irreducible k-points) on 4 vCPUs (Intel Xeon), summing to 72 s.", "BoltzTraP2, band interpolation and Boltzmann transport (11 atoms, 7 bands, 6,344 irreducible k-points): 1.9 min on 32 vCPUs (Intel Xeon).", "Together these used 2.4 vCPU-hours."]}}